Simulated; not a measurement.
{"formula": "K2Hf(PO4)2", "space_group": "P-3", "property": "Bader charges", "method": {"name": "r²SCAN, with Bader's analysis of the density", "program": "our DFT code", "known_error": "In our tests on over 100 crystals, our DFT code's and VASP's mean charges of an element differed by 0.01 e in the median, and by about 0.3 e at most, in perchlorates, where our DFT code's match a calculation with all the electrons."}, "notes": ["Sites are numbered by element in the order of the structure's list, and are given only where an element's atoms differ by 0.05 e or more.", "A Bader charge is not an oxidation state: in a salt it's usually smaller, and in an alloy it also counts how the atoms share the space.", "Our own script averages the atoms' charges, and gives any maximum of the density on a bond between two like atoms of a non-metal or metalloid to those atoms.", "The values leave out spin–orbit coupling.", "The remaining notes are on the crystal's structure and ground state.", "The gap in r²SCAN is typically 20 to 30% too narrow, by our tests."], "values": {"mean_charges_e": {"K": 0.89, "Hf": 2.85, "P": 3.88, "O": -1.55}, "charges_of_unlike_sites_e": {"O1": -1.59, "O2": -1.54}, "mean_basin_volumes_Å3": {"K": 20.4, "Hf": 9.9, "P": 2.7, "O": 16.9}}, "structure": {"cell": {"a": 5.154, "c": 9.026}, "sites": [["K", "2d", "1/3", "2/3", 0.3495], ["Hf", "1a", 0, 0, 0], ["P", "2d", "1/3", "2/3", 0.8069], ["O", "2d", "1/3", "2/3", 0.6396], ["O", "6g", 0.0867, 0.3599, 0.8661]], "relaxed_in": "r²SCAN", "starting_structure": "a calculated one, made by putting other elements into a structure from the Materials Project or the Crystallography Open Database and relaxing it with the learned potential PET-OMat"}, "ground_state": {"method": "r²SCAN", "program": "our DFT code", "energy_above_hull_meV_per_atom": 0, "magnetic_order": "none"}, "notes_on_the_results": {"notes": ["The basins leave out 8% of the cell, where the density is under 0.001 electrons per bohr³."]}, "run_times": {"this_property": ["Our DFT code, r²SCAN single point with Bader charges (13 atoms, 196 k-points): 54 s on 4 vCPUs (Intel Xeon)."]}}